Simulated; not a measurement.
{"formula": "SrLaN4", "space_group": "C2", "property": "plasma frequency and Fermi velocity", "method": {"name": "r²SCAN", "program": "The DFT code and BoltzTraP2 26.3.1", "known_error": "In our tests on 28 metals, its plasma frequencies missed the measured ones by 13% in the median and were mostly too high, most of all in the magnets Fe and FeSn, at 1.7 and 2.6 times the measured."}, "notes": ["BoltzTraP2 interpolated the bands from 621 irreducible k-points. The sums over the Fermi surface are at 300 K, without spin–orbit coupling. The plasma frequency is Drude's, unscreened. All electrons are taken to have one mean free path λ, which isn't calculated. Correlations that make electrons heavier are left out."], "structure": {"cell": {"a": 6.653, "b": 4.142, "c": 6.72, "beta": 104.31}, "sites": [["Sr", "2a", 0, 0, 0], ["La", "2b", 0, 0.405, 0.5], ["N", "4c", 0.197, 0.8347, 0.6942], ["N", "4c", 0.2011, 0.5643, 0.2063]], "relaxed_in": "r²SCAN", "starting_structure": "a calculated one from the Open Quantum Materials Database"}, "values": {"plasma_frequency_eV": 4.64, "rms_fermi_velocity_1e5_m_per_s": 5.07, "resistivity_times_mean_free_path_1e-16_ohm_m2": 12.2, "lowest_plasma_frequency_eV": 2.78, "highest_plasma_frequency_eV": 5.46, "resistivity_times_mean_free_path_along_best_axis_1e-16_ohm_m2": 8.99, "resistivity_times_mean_free_path_along_worst_axis_1e-16_ohm_m2": 31.9}, "ground_state": {"method": "r²SCAN", "program": "dft", "energy_above_hull_meV_per_atom": 23, "magnetic_order": "none"}, "notes_on_the_results": {"notes": ["The plasma frequency is 5.46 eV at 7° from the normal to the bc plane, 5.19 along b and 2.78 at 7° from c, with a root mean square of 4.64. On their own k-mesh, these sums have 0.48 states per eV and atom at the Fermi level.", "The resistivity times λ is 8.99 × 10⁻¹⁶ Ω m² at 8° from the normal to the bc plane, 9.60 along b and 31.9 at 8° from c, with a harmonic mean of 12.2."]}, "run_times": {"this_property": ["r²SCAN single point with band energies (6 atoms, 500 k-points, bands at 209 k-points): 20 s on 4 vCPUs (AMD EPYC).", "r²SCAN single point with band energies, 2 runs (6 atoms, 500 k-points): 6 s (bands at 621 k-points) and 8 s (bands at 320 k-points) on 16 vCPUs (AMD EPYC).", "BoltzTraP2, band interpolation and Boltzmann transport, 2 runs (6 atoms, 3 bands): 7 s (209 irreducible k-points) and 7 s (621 irreducible k-points) on 4 vCPUs (AMD EPYC).", "Together these used 6.0 vCPU-minutes."]}}